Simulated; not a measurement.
{"formula": "Ni2RhIr2", "space_group": "P-3m1", "property": "Mössbauer parameters", "of": {"nucleus": "193Ir"}, "method": {"name": "r²SCAN", "program": "dft", "known_error": "These runs use the DFT code's usual PAW data, as the ground state did."}, "notes": ["The hyperfine field rests on the calculated magnetic order, leaves out its orbital and dipolar parts, which can be as large, and isn't given as a value. It has hardly been tested at this nucleus, and may be several times off.", "Spin–orbit coupling is left out, which can move the gradients at and beside Ir. In our tests it moved some heavy elements' by next to nothing, and Bi's in Bi₂Se₃ by over half.", "The gradients are those of the magnetic state, whose order, uneven filling of the orbitals or slight distortion can give a site a gradient or an asymmetry that the structure's symmetry forbids.", "The remaining notes are on the crystal's structure and ground state.", "r²SCAN can give a metal moments that are too large, or that the real one lacks, and can choose the wrong order."], "values": {"sites": {"Ir": {"isomer_shift_mm_per_s": 0.62, "quadrupole_splitting_mm_per_s": 0.85, "Vzz_1e21_V_per_m2": 5.52, "asymmetry": 0, "Vzz_axis": "along c", "contact_hyperfine_field_T": null}}}, "structure": {"cell": {"a": 2.667, "c": 10.498}, "sites": [["Ni", "2d", "1/3", "2/3", 0.4076], ["Rh", "1a", 0, 0, 0], ["Ir", "2d", "1/3", "2/3", 0.787]], "relaxed_in": "r²SCAN", "starting_structure": "a calculated one from the Alexandria database"}, "ground_state": {"method": "r²SCAN", "program": "dft", "energy_above_hull_meV_per_atom": 76, "magnetic_order": "ferromagnetic"}, "notes_on_the_results": {"notes": ["The parameters are for atoms at rest. Velocities are for the γ ray of 73 keV. The splitting has the sign of eQVzz, for the ground level's tabulated quadrupole moment Q of +751 mb (Stone, IAEA, INDC(NDS)-0833, 2021).", "At Ir the calculation gives a contact hyperfine field of −16.5 T, counted as positive along the crystal's net spin moment.", "By Löwdin's projections in the DFT code, Ir's d orbitals hold 7.91 electrons, and dxy + dx²−y² − (dxz + dyz)/2 − dz² is −0.12, with z along the axis of Vzz. These counts move charge from anions to cations, so they compare only between sites with like neighbours, and to about 0.03 electron. A positive imbalance makes Vzz more positive, but uneven p orbitals, which aren't counted, often outweigh it.", "The isomer shift is against Ir metal, from the density at the nucleus by a straight line that is fitted to the measured shifts of 7 sites. So few sites make the known error itself unsure, and five of them are complex ions, which we calculated in salts of our own choice."]}, "run_times": {"this_property": ["r²SCAN single point with electric field gradients (5 atoms, 7,200 k-points, spin-polarised): 55 s on 16 vCPUs (Intel Xeon).", "r²SCAN single point with electric field gradients on a coarser k-mesh as a check (5 atoms, 3,042 k-points, spin-polarised): 79 s on 4 vCPUs (Intel Xeon).", "r²SCAN single point (5 atoms, 2,304 k-points, spin-polarised): 2.5 min on 4 vCPUs (Intel Xeon).", "Together these used 30 vCPU-minutes."]}}